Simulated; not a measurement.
{"title": "On HfF₄(100), one Hf atom takes 3 H in exchange for the surface's halide", "sort": "ligand exchange", "process": "A model of a step in thermal atomic layer etching. Materials and reagents are varied systematically, so this pair needn't be a known or workable etch.", "surface": "HfF₄(100). The reacting atom is one of the top Hf atoms, chosen for its low coordination. It starts with 6 F as neighbours, of which 1 F is terminal.", "notation": "Each energy is that of its equation's right side less the left, so it's negative where energy is released. What isn't in square brackets is a gas.", "series": [{"series": "On fluorides and fluorinated surfaces, a metal atom takes 3 H in exchange for the surface's halide", "what_changes": "the surface", "here": "HfF₄(100)"}, {"series": "On surfaces of HfF₄, a metal atom takes 3 H in exchange for the surface's halide", "what_changes": "the face or the site", "here": "HfF₄(100)"}, {"series": "On HfF₄(100), one Hf atom takes 3 of an anionic ligand in exchange for the surface's halide", "what_changes": "the ligand", "here": "H"}, {"series": "On HfF₄(100), one Hf atom takes one H after another", "what_changes": "their number", "here": 3}], "method": {"slab": "The slab was cut from the crystal, at r²SCAN+rVV10's lattice, as a stoichiometric and nonpolar one whose ending the learned potential PET-MAD chose. Both its sides were relaxed in r²SCAN+rVV10 before its lowest atoms were held. For this record DFT relaxed all but the 54 held atoms of the slab's 160 (Hf₃₂F₁₂₈), in a periodic cell of 12.51 by 12.51 Å at 104° (1.52 nm²) that is 32.5 Å high.", "dft": "Plane-wave PAW DFT in our DFT code, with a cutoff of 570 eV (around which the plane waves fade out), the Γ point alone, Gaussian smearing of 0.02 eV and a dipole correction. Each gas is one molecule in a box, at the same cutoff. Structures were converged on r²SCAN+rVV10's own forces, to 0.03 eV/Å unless a doubt says otherwise, by our optimiser, in which a learned potential only chooses the next point. Each energy is then a single point with a search for lower electronic states, magnetic ones included. The values in HSE06-D3(BJ), rev-vdW-DF2, RPBE and ωB97M-V are such single points on r²SCAN+rVV10's structures, and not those methods' own minima or saddles. RPBE has no dispersion term, so can put a state that dispersion binds, as it does a large adsorbed molecule, far too high.", "search": "Each changed surface was searched with the potential PET-MAD-S 1.6, learned from r²SCAN without spin, with D3(BJ) added, in 432 to 480 relaxations from random starts, short hot dynamics, ligands placed anew and hops of anions. Only forms in which every ligand is whole and bonded to the reacting atom, and no other metal atom has moved by over 1.6 Å, were counted. Those counts include a deeper search, from new starts and with more moves of anions, for the surface with 2 H on its Hf atom and 2 F fewer, the surface with 3 H on its Hf atom and 3 F fewer and the surface without its Hf atom and 4 F. The vacancy was also searched without the limit on moves, which gained 0.1 eV at most. Molecules' shapes and spins were searched with the learned potential OrbMol-v2. DFT relaxed the lowest one or few of each, and its own lowest is given. A lower form may exist.", "crystal": "The bulk crystal is HfF₄ in the space group C2/c, relaxed in r²SCAN+rVV10, with a 3×3×4 mesh of k-points."}, "known_errors": ["This sort missed our check against the temperatures at which chlorosilanes and TiCl₄ begin to etch fluoride powders, which tests only an order. Over 17 cases, the energy of an atom's whole removal from one flat face in r²SCAN+rVV10 put 28 of 38 like pairs (74%) in the measured order, where the mark was 75% and chance gives 50%. Those cases rest on seven slabs, and no other ligand or sort of surface was tested.", "A search with twice the effort and another seed led DFT to a form of one of the changed surfaces over 0.1 eV lower in 11 of 46 repeated cases (by up to 1.33 eV). Those repeats were made without any deeper search. On halides, slabs with 1.5 to 2.1 times the atoms changed 12 cases' energies by 0.076 eV on average (2.1% of their mean size), and by at most 0.22. VASP, on the same structures and where it found the same total moments, changed 26 cases' energies by 0.035 eV on average (1.3% of their mean size), and by at most 0.18. A finer k-mesh changed 24 cases' energies by 0.007 eV on average (0.2% of their mean size), and by at most 0.08.", "With two or more ligands on the atom, one search alone can miss a far lower form. ", "Molecules and crystals passed our check of the changes between like cases, against measured or tabulated enthalpies, which include the vibrations that these energies lack. r²SCAN+rVV10's mean errors, with their shares of the enthalpies' mean size, were 0.17 eV (5%) for 19 sublimations of halides, 0.10 eV (9%) for 13 gaseous dimers and adducts, 0.31 eV (33%) for 9 gas reactions that each exchange two to four F for Cl (half of it from InF₃ alone) and 0.33 eV (35%) for 4 reactions that form gaseous acetylacetonates. In the first two groups its values mostly lie above the enthalpies. On r²SCAN+rVV10's structures the four shares were 4, 8, 50 and 52% in HSE06-D3(BJ); 11, 10, 39 and 46% in rev-vdW-DF2; 43, 42, 41 and 53% in RPBE; 4, 5, 35 and 24% in ωB97M-V.", "Energies are electronic ones, extrapolated to no smearing, with no zero-point, thermal or entropy terms and no spin–orbit coupling. They hold for this slab and coverage, and the slab's size wasn't varied for this case.", "These are differences between minima. No barrier was calculated, nor any decomposition of the ligands, and each gas is the one written molecule, though some would condense or form larger ones."], "values": [{"quantity": "energy to take up the last ligand from its acid", "definition": "[the surface with 2 H on its Hf atom and 2 F fewer] + H₂ → [the surface with 3 H on its Hf atom and 3 F fewer] + HF", "eV": {"r²SCAN+rVV10": 2.26, "HSE06-D3(BJ)": 1.97, "rev-vdW-DF2": 2.07, "RPBE": 1.79, "ωB97M-V": 2.17}, "agreement": "The 4 methods with dispersion agree on the sign, and span 0.29 eV, or 13% of r²SCAN+rVV10's value. RPBE, without dispersion, has the same sign as r²SCAN+rVV10."}, {"quantity": "energy for the atom to leave with its ligands", "definition": "[the surface with 3 H on its Hf atom and 3 F fewer] → [the surface without its Hf atom and 4 F] + HfH₃F", "eV": {"r²SCAN+rVV10": 3.83, "HSE06-D3(BJ)": 3.62, "rev-vdW-DF2": 3.2, "RPBE": 1.69, "ωB97M-V": 3.75}, "agreement": "The 4 methods with dispersion agree on the sign, and span 0.63 eV, or 16% of r²SCAN+rVV10's value. RPBE, without dispersion, has the same sign as r²SCAN+rVV10."}, {"quantity": "energy for the atom to leave as its plain halide", "definition": "[the starting surface] → [the surface without its Hf atom and 4 F] + HfF₄", "eV": {"r²SCAN+rVV10": 3.65, "HSE06-D3(BJ)": 3.23, "rev-vdW-DF2": 2.69, "RPBE": 0.81, "ωB97M-V": 3.69}, "agreement": "The 4 methods with dispersion agree on the sign, and span 1.00 eV, or 27% of r²SCAN+rVV10's value. RPBE, without dispersion, has the same sign as r²SCAN+rVV10."}, {"quantity": "energy of the whole removal from this site", "definition": "[the starting surface] + 3 H₂ → [the surface without its Hf atom and 4 F] + HfH₃F + 3 HF", "eV": {"r²SCAN+rVV10": 10.64, "HSE06-D3(BJ)": 9.62, "rev-vdW-DF2": 9.52, "RPBE": 7.29, "ωB97M-V": 10.22}, "agreement": "The 4 methods with dispersion agree on the sign, and span 1.12 eV, or 11% of r²SCAN+rVV10's value. RPBE, without dispersion, has the same sign as r²SCAN+rVV10."}, {"quantity": "energy of the whole removal from the bulk crystal", "definition": "[one Hf atom's share of the bulk crystal] + 3 H₂ → HfH₃F + 3 HF", "eV": {"r²SCAN+rVV10": 9.72, "HSE06-D3(BJ)": 8.77, "rev-vdW-DF2": 8.8, "RPBE": 6.97, "ωB97M-V": 9.31}, "agreement": "The 4 methods with dispersion agree on the sign, and span 0.95 eV, or 10% of r²SCAN+rVV10's value. RPBE, without dispersion, has the same sign as r²SCAN+rVV10."}, {"quantity": "energy to take up the last ligand from another reagent", "definition": "[the surface with 2 H on its Hf atom and 2 F fewer] + SiH₄ → [the surface with 3 H on its Hf atom and 3 F fewer] + SiH₃F", "eV": {"r²SCAN+rVV10": 1.1, "HSE06-D3(BJ)": 0.97, "rev-vdW-DF2": 0.97, "RPBE": 0.82, "ωB97M-V": 1.06}, "agreement": "The 4 methods with dispersion agree on the sign, and span 0.13 eV, or 12% of r²SCAN+rVV10's value. RPBE, without dispersion, has the same sign as r²SCAN+rVV10."}, {"quantity": "energy of the whole removal from this site by that reagent", "definition": "[the starting surface] + 3 SiH₄ → [the surface without its Hf atom and 4 F] + HfH₃F + 3 SiH₃F", "eV": {"r²SCAN+rVV10": 7.17, "HSE06-D3(BJ)": 6.62, "rev-vdW-DF2": 6.21, "RPBE": 4.37, "ωB97M-V": 6.91}, "agreement": "The 4 methods with dispersion agree on the sign, and span 0.96 eV, or 13% of r²SCAN+rVV10's value. RPBE, without dispersion, has the same sign as r²SCAN+rVV10."}], "notes": ["In the search for the surface with 2 H on its Hf atom and 2 F fewer, the learned potential met a form 3.18 eV below its own lowest, in which a ligand broke up or bonded to another atom than a metal's, and which DFT didn't calculate. That potential is unreliable where electrons pass to such a metal: it put a hydride on ZrF₄ 2.2 eV lower with its H moved to an F, which in r²SCAN+rVV10 is 2.7 eV higher.", "With 2 H, a form with a ligand on a neighbouring atom may lie lower.", "With 2 H, 1 H lies under the surface, and no way there was calculated. So that state's energy isn't that of binding on top.", "In the search for the surface with 3 H on its Hf atom and 3 F fewer, the learned potential met a form 3.19 eV below its own lowest, in which a ligand broke up or bonded to another atom than a metal's, and which DFT didn't calculate. That potential is unreliable where electrons pass to such a metal: it put a hydride on ZrF₄ 2.2 eV lower with its H moved to an F, which in r²SCAN+rVV10 is 2.7 eV higher.", "With 3 H, a form with a ligand on a neighbouring atom may lie lower.", "With 3 H, 2 H lie under the surface, and no way there was calculated. So that state's energy isn't that of binding on top."], "states": {"about": "All of these are r²SCAN+rVV10's, unless a key names another method. An atom's number is its place in the cell, and a bonded neighbour is any atom within about 1.3 times the sum of the covalent radii. A slab's gap and edges are those of the whole thin slab at its k-points, surface states and underside included, so they aren't the material's own. Where a molecule has no bound empty level, its LUMO is a state of its box. The dipole is the whole cell's, and is positive where its positive end is on top. Numbers differ from state to state. Positions are those of the reacting atom, its ligands and their bonded neighbours, or of the atoms around a vacancy, with the vacuum along +z.", "each": [{"state": "the starting surface", "formula": "Hf₃₂F₁₂₈", "bonded_neighbours_Å": {"Hf30": "F148 1.87, F128 2.01, F134 2.02, F117 2.02, F139 2.04, F109 2.11"}, "bonds_that_tie_it_to_the_surface_Å": {"Hf30": [2.01, 2.02, 2.02, 2.04, 2.11]}, "bader_charges_e": {"Hf30": 2.91}, "gap_eV": {"r²SCAN+rVV10": 6.05, "HSE06-D3(BJ)": 7.61}, "band_edges_from_the_vacuum_eV": {"r²SCAN+rVV10": {"highest_filled": -10.83, "lowest_empty": -4.78}, "HSE06-D3(BJ)": {"highest_filled": -11.99, "lowest_empty": -4.38}}, "dipole_e_Å": 0.0, "positions_Å": "Hf30 4.20 6.51 17.83; F109 5.38 6.00 16.17; F117 4.10 4.52 18.15; F128 5.95 7.34 18.35; F134 3.69 8.34 17.14; F139 2.76 6.08 16.46; F148 3.32 6.80 19.46"}, {"state": "the surface with 2 H on its Hf atom and 2 F fewer", "formula": "Hf₃₂H₂F₁₂₆", "other_starts_relaxed_by_dft_lie_higher_by_eV": [0.08, 0.1, 0.12, 0.23], "bonded_neighbours_Å": {"Hf30": "H159 1.84, H160 2.04, F134 1.87, F139 2.11, F109 2.16, F141 2.17, F117 2.23"}, "bonds_that_tie_it_to_the_surface_Å": {"Hf30": [2.11, 2.16, 2.17, 2.23]}, "ligands'_bonds_to_metal_atoms_Å": ["H: H159–Hf30 1.84", "H: H160–Hf29 1.95, H160–Hf30 2.04"], "rise_from_its_starting_place_Å": 0.01, "bader_charges_e": {"Hf30": 2.68, "H159": -0.52, "H160": -0.57, "sum over the ligands": -1.09}, "gap_eV": {"r²SCAN+rVV10": 3.17, "HSE06-D3(BJ)": 4.21}, "dipole_e_Å": -0.01}, {"state": "the surface with 3 H on its Hf atom and 3 F fewer", "formula": "Hf₃₂H₃F₁₂₅", "other_starts_relaxed_by_dft_lie_higher_by_eV": [0.07, 0.17, 0.22, 0.23], "bonded_neighbours_Å": {"Hf30": "H159 1.84, H160 2.01, H158 2.04, F116 1.87, F145 2.13, F133 2.19, F127 2.22"}, "bonds_that_tie_it_to_the_surface_Å": {"Hf30": [2.13, 2.19, 2.22]}, "ligands'_bonds_to_metal_atoms_Å": ["H: H158–Hf30 2.04, H158–Hf31 1.97", "H: H159–Hf30 1.84", "H: H160–Hf29 1.96, H160–Hf30 2.01"], "rise_from_its_starting_place_Å": -0.08, "bader_charges_e": {"Hf30": 2.6, "H158": -0.57, "H159": -0.52, "H160": -0.57, "sum over the ligands": -1.65}, "gap_eV": {"r²SCAN+rVV10": 3.08, "HSE06-D3(BJ)": 4.11}, "band_edges_from_the_vacuum_eV": {"r²SCAN+rVV10": {"highest_filled": -7.87, "lowest_empty": -4.8}, "HSE06-D3(BJ)": {"highest_filled": -8.5, "lowest_empty": -4.39}}, "dipole_e_Å": -0.01, "positions_Å": "Hf29 2.67 10.09 16.95; Hf30 4.13 6.61 17.75; Hf31 1.45 5.30 15.09; F116 2.95 7.06 19.13; F127 5.63 8.23 17.98; F133 3.43 4.58 18.20; F145 5.34 6.06 16.08; H158 2.81 6.04 16.31; H159 5.55 5.87 18.66; H160 3.48 8.31 16.88"}, {"state": "H₂", "formula": "H₂", "bonded_neighbours_Å": {"H1": "H2 0.74"}, "bader_charges_e": {"H1": 0.0, "H2": 0.0}}, {"state": "HF", "formula": "HF", "bonded_neighbours_Å": {"H1": "F2 0.92"}, "bader_charges_e": {"H1": 0.72, "F2": -0.72}}, {"state": "the surface without its Hf atom and 4 F", "formula": "Hf₃₁F₁₂₄", "other_starts_relaxed_by_dft_lie_higher_by_eV": [0.05, 0.13, 0.31], "bonded_neighbours_Å": {"F136": "Hf30 1.91", "F115": "Hf24 1.88", "Hf21": "F126 1.88, F138 1.89, F108 2.01, F109 2.11, F125 2.13, F112 2.14", "Hf24": "F115 1.88, F140 1.89, F141 2.03, F116 2.07, F121 2.11, F130 2.13", "Hf29": "F143 1.86, F129 2.03, F123 2.05, F128 2.06, F127 2.06, F137 2.08", "Hf22": "F52 2.02, F50 2.03, F112 2.04, F53 2.04, F45 2.08, F118 2.08, F111 2.09", "F126": "Hf21 1.88", "Hf25": "F139 1.88, F131 1.91, F122 2.13, F141 2.14, F117 2.15, F114 2.16, F108 2.20"}, "gap_eV": {"r²SCAN+rVV10": 5.8, "HSE06-D3(BJ)": 7.39}, "dipole_e_Å": -0.1, "positions_Å": "Hf21 -1.84 -3.47 17.81; Hf22 -2.16 -6.42 15.01; Hf24 2.93 2.53 17.92; Hf25 -0.41 0.39 17.89; Hf29 2.57 10.26 16.90; F115 2.97 4.06 19.01; F126 -1.27 -4.56 19.22; F136 2.88 6.15 16.21"}, {"state": "HfH₃F", "formula": "HfH₃F", "bonded_neighbours_Å": {"Hf1": "H2 1.83, H4 1.83, H3 1.83, F5 1.86"}, "bader_charges_e": {"Hf1": 2.34, "H2": -0.56, "H3": -0.56, "H4": -0.56, "F5": -0.68}, "homo_lumo_gap_eV": {"r²SCAN+rVV10": 4.92, "HSE06-D3(BJ)": 5.87}, "positions_Å": "Hf1 7.86 8.14 8.00; H2 6.52 8.11 9.23; H3 7.60 9.48 6.78; H4 8.03 6.52 7.17; F5 9.46 8.49 8.90"}, {"state": "HfF₄", "formula": "HfF₄", "bonded_neighbours_Å": {"Hf1": "F5 1.89, F2 1.89, F4 1.89, F3 1.89"}, "bader_charges_e": {"Hf1": 2.78, "F5": -0.69}}, {"state": "SiH₄", "formula": "SiH₄", "bonded_neighbours_Å": {"Si1": "H2 1.48, H4 1.48, H3 1.48, H5 1.48"}, "bader_charges_e": {"Si1": 2.77, "H5": -0.69}}, {"state": "SiH₃F", "formula": "SiH₃F", "bonded_neighbours_Å": {"Si1": "H3 1.48, H2 1.48, H4 1.48, F5 1.60"}, "bader_charges_e": {"Si1": 2.96, "H4": -0.7, "F5": -0.87}}]}, "run_times": ["r²SCAN+rVV10 relaxation in our DFT code, with the learned potential PET-MAD choosing the steps, 19 runs (155 to 160 atoms): 59 to 359 s each on 16 vCPUs (AMD EPYC, Intel Xeon).", "r²SCAN+rVV10 single point in our DFT code, with a search for lower electronic states, 19 runs (155 to 160 atoms): 144 to 1,037 s each on 16 vCPUs (AMD EPYC, Intel Xeon).", "search for low forms with the learned potential PET-MAD and D3(BJ), 7 runs (155 to 160 atoms): 1,846 to 5,680 s each on 16 vCPUs (AMD EPYC, Intel Xeon).", "search for low forms with the learned potential PET-MAD and D3(BJ), 3 runs (155 to 160 atoms): 2,916 to 3,122 s each on 32 vCPUs (AMD EPYC).", "rev-vdW-DF2 single point in our DFT code, with a search for lower electronic states, 5 runs (155 to 160 atoms): 68 to 224 s each on 16 vCPUs (AMD EPYC, Intel Xeon).", "RPBE single point in our DFT code, with a search for lower electronic states, 5 runs (155 to 160 atoms): 55 to 158 s each on 16 vCPUs (AMD EPYC, Intel Xeon).", "HSE06-D3(BJ) single point in our DFT code, with a search for lower electronic states, 2 runs (155 to 160 atoms): 26 to 29 s each on one H200.", "ωB97M-V single point in our DFT code, with a search for lower electronic states, 2 runs (155 to 160 atoms): 72 to 75 s each on one H200.", "HSE06-D3(BJ) single point in our DFT code, with a search for lower electronic states, 2 runs (160 atoms): 677 to 1,877 s each on 16 vCPUs (AMD EPYC, Intel Xeon).", "a run of our DFT code that needed more memory, 2 runs (160 atoms): 1,237 to 1,520 s each on 16 vCPUs (AMD EPYC, Intel Xeon).", "ωB97M-V single point in our DFT code, with a search for lower electronic states, 2 runs (160 atoms): 1,889 to 4,537 s each on 32 vCPUs (AMD EPYC, AMD EPYC 9755).", "search for a molecule's low forms with the learned potential OrbMol-v2, 6 runs (2 to 5 atoms): 13 to 20 s each on 8 vCPUs (AMD EPYC, Intel Xeon).", "r²SCAN+rVV10 relaxation of a molecule in our DFT code, with the learned potential OrbMol-v2 choosing the steps, 6 runs (2 to 5 atoms): 10 to 37 s each on 16 vCPUs (AMD EPYC).", "r²SCAN+rVV10 single point of a molecule in our DFT code, with a search for lower electronic states, 6 runs (2 to 5 atoms): 32 to 119 s each on 8 vCPUs (AMD EPYC).", "rev-vdW-DF2 single point of a molecule in our DFT code, with a search for lower electronic states, 6 runs (2 to 5 atoms): 16 to 40 s each on 8 vCPUs (AMD EPYC).", "RPBE single point of a molecule in our DFT code, with a search for lower electronic states, 6 runs (2 to 5 atoms): 8 to 20 s each on 8 vCPUs (AMD EPYC).", "HSE06-D3(BJ) single point of a molecule in our DFT code, with a search for lower electronic states, 5 runs (2 to 5 atoms): 19 to 42 s each on 8 vCPUs (AMD EPYC).", "ωB97M-V single point of a molecule in our DFT code, with a search for lower electronic states, 4 runs (2 to 5 atoms): 66 to 215 s each on 8 vCPUs (AMD EPYC).", "HSE06-D3(BJ) single point in our DFT code, with a search for lower electronic states (155 atoms): 26 s on one H100.", "ωB97M-V single point in our DFT code, with a search for lower electronic states (155 atoms): 77 s on one H100.", "a run of our DFT code that needed more memory (5 atoms): 113 s on 8 vCPUs (AMD EPYC).", "ωB97M-V single point of a molecule in our DFT code, with a search for lower electronic states (5 atoms): 19 s on one H200.", "HSE06-D3(BJ) single point of a molecule in our DFT code, with a search for lower electronic states (5 atoms): 11 s on one H200.", "ωB97M-V single point of a molecule in our DFT code, with a search for lower electronic states (5 atoms): 17 s on one H100.", "r²SCAN+rVV10 single point of the bulk crystal in our DFT code, with a search for lower electronic states (30 atoms): 32 s on 16 vCPUs (AMD EPYC).", "rev-vdW-DF2 single point of the bulk crystal in our DFT code, with a search for lower electronic states (30 atoms): 13 s on 16 vCPUs (AMD EPYC).", "RPBE single point of the bulk crystal in our DFT code, with a search for lower electronic states (30 atoms): 12 s on 16 vCPUs (AMD EPYC).", "HSE06-D3(BJ) single point of the bulk crystal in our DFT code, with a search for lower electronic states (30 atoms): 26 s on one H200.", "ωB97M-V single point of the bulk crystal in our DFT code, with a search for lower electronic states (30 atoms): 43 s on one H200."]}